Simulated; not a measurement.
{"material": "amorphous SiO₂/largely crystalline HfO₂ with an oxide layer of 50% Dy and 50% P", "family": "dipole layers between amorphous silica and largely crystalline hafnia", "design": {"dopant": "Dy", "codopant": "P", "share": 50}, "added_cations_1e14_per_cm2": {"Dy": 3.63, "P": 3.63}, "method": "Learned potentials made this structure. NEP89 quenched the two films, and PET-MAD relaxed them, and then, with every mass set to 25 u, melted the middle of the stack at 5000 K, held it at 3200 K for 4.5 ps, cooled it to 1400 K in 9 ps and then to 100 K, and relaxed it. r²SCAN in our DFT code at 500 eV (PAW, Γ point, dipole correction) then relaxed it for up to 12 steps, towards 0.12 eV/Å. Atoms tagged 0 stayed where the potentials put them, and those tagged 2 moved as one body. The undoped stacks' and crystalline oxides' values were calculated beforehand in our DFT code, with the same PAW files. A threshold shift is the vacuum step of a blank, which is the same stack with a layer of HfO₂, less this stack's. The learned potential is poor for open 4f shells, so it melted Y in place of Dy, and only the DFT relaxation tells the two apart. There Dy is trivalent, with its 4f electrons held in the core, so their levels are left out of the gap. In trials with P alone, no chain of bonds joined the silica to the hafnia in 3 of 16 cells. The shift of such a cell is that of two separate faces with the oxide between them, and not of a bonded gate stack.", "check_against_measurements": "This method missed its check: for six elements, differences between mean shifts were 0.32 V off, where 0.25 was allowed and predicting no change gives 0.44. That supports a large change's direction, and not its size. The other quantities are unchecked. Measured with Dy alone, in other stacks: about −0.25 V from a 1 nm cap, of which an unknown share reached the interface (Van Elshocht et al., Journal of Vacuum Science and Technology B 27, 209, 2009). No measured shift was compared for P.", "limits": "There is no silicon channel, gate metal or fixed charge, and the layer was put at the interface by hand. The potentials have no explicit long-range electrostatics. PET-MAD's energies favour large dipoles more than r²SCAN's do, so it probably exaggerates differences between layers. The slab's free faces can set its gap. The melt's height is fixed by an assumed volume for each oxide, which the added thickness mostly repeats.", "note": "This is one small glass. Its step scatters from glass to glass by 0.6 to 1.2 V, depending on the layer, so only the mean of many is a prediction. A state's shares are as our DFT code divides it among the atoms, and another division would give other shares.", "caution": "Some of these results are doubtful; see the notes after them.", "zero_of_the_shifts": "The blank only adds HfO₂ to HfO₂, which should shift nothing, yet its vacuum step lies 0.26 ± 0.05 V from that of the stack with no layer, for an unknown cause. So the zero of these shifts is unsure by about that much, and those from the blank were mostly more negative than the measured ones. This layer's mean shift is negative from the blank and positive from the stack with no layer, so the calculation doesn't show which way it moves a threshold.", "threshold_shift_of_all_cells_V": {"mean": -0.204, "standard_error": 0.08, "cells": 128, "mean_from_the_stack_with_no_layer": 0.061}, "r2SCAN": {"vacuum_step_hafnia_less_silica_eV": -0.434, "slab_gap_eV": 4.38, "highest_filled_state_shares": {"O": 0.95, "Si": 0.0, "Hf": 0.04, "Dy": 0.0, "P": 0.0}, "lowest_empty_state_shares": {"O": 0.61, "Si": 0.34, "Hf": 0.02, "Dy": 0.03, "P": 0.0}, "threshold_shift_V": -0.832, "largest_force_left_eV_per_angstrom": 0.056, "dopants": {"Dy": {"effective_coordination_number": 5.1, "oxygen_bond_angstrom": 2.233, "share_of_its_oxygens_on_Si": 0.2, "share_of_its_oxygens_on_Hf": 0.45}, "P": {"effective_coordination_number": 3.96, "oxygen_bond_angstrom": 1.537, "share_of_its_oxygens_on_Si": 0.06, "share_of_its_oxygens_on_Hf": 0.5}}, "Si_O_Si_bridges": 46, "oxygens_on_one_Si": 4, "O_O_bonds": 0}, "structure_from_the_learned_potentials": {"cell_angstrom": [10.5, 10.5, 30.0], "elements": "O O Si O O O O O O Si Si O Si Si Si O O O Si O O O Si O O O Si Si O O Si O O O Si O Si O O Si O O O O O Si O Si O Si Si O O Si Si Si O O O O O Si O O O O Si Si O O O O Hf O O Hf Hf O O Hf O O O Hf O O O O O O O O O Hf O O O Hf Hf O O Hf O Hf O O Hf O Hf O Hf O O O Hf O Hf Hf O O O O O Hf Hf O Hf Hf Hf Hf O O O O O O Hf O O O O Hf O O O O Dy Dy O O P O O Dy O P O P Dy P O O O O O O O O", "tags": "011110111000001011111011111000010110111000100010011000110110111011010101211221211111222112112222112221111222212121111222221121121111112211222222111111111111111111111111", "positions_angstrom": [[4.499, 5.243, 8.211], [1.912, 2.717, 9.958], [5.336, 4.685, 12.339], [9.411, 6.035, 13.084], [2.57, 8.835, 11.912], [5.368, 9.921, 8.04], [7.694, 6.724, 11.304], [9.954, 0.176, 10.419], [10.113, 8.354, 11.944], [0.792, 3.009, 8.861], [7.914, 2.068, 6.587], [8.447, 5.785, 8.72], [2.76, 0.124, 5.846], [0.438, 2.083, 6.076], [8.737, 6.681, 10.016], [2.792, 8.955, 5.433], [1.467, 6.298, 12.502], [8.932, 8.266, 9.614], [10.477, 6.735, 12.08], [10.166, 6.143, 10.591], [2.615, 1.077, 11.739], [0.823, 3.657, 5.692], [3.91, 8.585, 11.001], [6.158, 0.92, 10.071], [7.858, 9.774, 11.535], [8.166, 1.831, 11.506], [1.785, 2.425, 11.551], [3.788, 9.513, 8.234], [1.086, 4.467, 8.142], [6.609, 2.054, 5.582], [2.963, 7.455, 6.264], [4.42, 7.237, 10.243], [4.731, 3.863, 5.956], [5.172, 3.264, 13.044], [4.314, 5.654, 9.797], [4.02, 1.155, 5.428], [2.604, 5.253, 12.021], [10.43, 9.245, 15.373], [5.12, 8.982, 12.034], [8.201, 5.135, 7.263], [9.337, 1.757, 5.834], [6.716, 5.608, 6.694], [0.206, 2.203, 11.962], [8.079, 3.522, 7.291], [2.84, 0.066, 7.466], [6.01, 0.874, 8.456], [5.411, 4.808, 10.701], [5.057, 2.26, 6.114], [9.622, 5.495, 6.493], [9.644, 1.746, 10.827], [7.016, 0.673, 11.417], [3.342, 8.028, 7.741], [1.396, 0.926, 5.386], [5.08, 5.308, 6.681], [2.315, 10.279, 12.694], [7.82, 6.407, 12.949], [7.493, 1.018, 7.777], [2.236, 3.721, 12.392], [4.028, 5.621, 12.734], [1.676, 6.366, 6.281], [2.841, 5.294, 10.4], [5.1, 10.033, 13.272], [9.839, 2.792, 9.61], [4.261, 6.503, 5.883], [3.606, 9.637, 9.818], [6.739, 5.153, 13.11], [0.707, 5.04, 6.63], [9.263, 9.26, 10.86], [0.707, 1.94, 7.658], [5.431, 6.744, 16.685], [5.08, 1.998, 7.727], [6.113, 0.726, 12.77], [9.101, 4.634, 23.075], [7.367, 10.046, 19.18], [3.605, 10.408, 13.704], [3.849, 2.047, 24.18], [7.349, 2.048, 24.182], [4.335, 5.334, 18.513], [5.598, 5.996, 24.555], [2.116, 9.134, 19.126], [0.926, 0.308, 18.725], [5.869, 1.289, 15.839], [3.577, 7.746, 19.317], [8.972, 8.752, 19.379], [0.345, 8.77, 22.799], [9.102, 3.192, 24.604], [3.849, 8.77, 22.796], [5.168, 4.281, 16.45], [9.035, 2.197, 20.763], [3.853, 6.048, 22.597], [5.543, 4.867, 20.886], [2.126, 2.079, 20.505], [7.343, 8.768, 22.797], [9.094, 9.882, 23.082], [7.347, 6.05, 22.597], [9.095, 0.748, 24.554], [2.104, 5.382, 20.825], [0.241, 6.146, 20.419], [5.597, 9.886, 23.085], [7.354, 3.519, 22.788], [2.098, 3.189, 24.598], [1.131, 5.19, 16.766], [5.63, 7.418, 20.663], [7.34, 1.064, 20.49], [9.144, 4.847, 20.855], [0.35, 6.05, 22.595], [5.602, 4.636, 23.073], [5.598, 0.751, 24.561], [0.346, 7.293, 24.185], [9.282, 10.143, 20.868], [3.848, 7.294, 24.185], [0.537, 8.004, 19.708], [9.093, 8.438, 24.609], [7.266, 7.632, 18.74], [0.303, 1.182, 20.55], [8.914, 7.327, 20.728], [7.252, 6.205, 20.404], [0.348, 2.046, 24.179], [2.097, 5.994, 24.551], [3.852, 3.518, 22.787], [2.097, 0.747, 24.552], [0.345, 0.799, 22.596], [5.723, 9.504, 14.68], [5.549, 8.932, 19.26], [7.344, 7.294, 24.186], [0.161, 5.382, 18.526], [8.934, 3.592, 19.128], [2.097, 9.881, 23.08], [1.946, 2.108, 18.255], [3.97, 6.15, 20.458], [3.901, 10.219, 18.924], [2.118, 10.041, 20.977], [5.608, 2.119, 20.7], [2.018, 3.464, 16.921], [3.855, 0.799, 22.598], [2.097, 8.437, 24.608], [3.899, 1.058, 20.491], [7.431, 2.269, 18.838], [7.345, 0.8, 22.598], [0.35, 3.519, 22.785], [5.594, 8.44, 24.614], [2.101, 4.633, 23.073], [9.098, 5.996, 24.553], [5.6, 3.194, 24.6], [0.246, 2.747, 19.041], [0.297, 6.857, 15.882], [5.632, 3.486, 18.944], [9.694, 0.463, 14.435], [8.803, 3.597, 16.994], [5.926, 9.473, 17.068], [0.236, 8.267, 16.458], [3.853, 2.281, 18.733], [0.9, 10.463, 13.333], [6.297, 3.197, 14.81], [7.508, 7.352, 14.195], [6.33, 10.355, 15.878], [7.378, 4.937, 18.896], [4.484, 5.592, 16.962], [7.365, 7.749, 16.322], [9.572, 3.102, 15.772], [9.457, 8.286, 17.4], [5.544, 10.088, 20.941], [7.84, 10.152, 15.679], [10.489, 4.253, 15.334], [3.076, 5.869, 16.431], [8.525, 2.704, 14.67], [10.381, 1.808, 16.008], [1.519, 8.575, 17.216]]}, "structure_after_r2SCAN": {"cell_angstrom": [10.5, 10.5, 30.0], "elements": "O O Si O O O O O O Si Si O Si Si Si O O O Si O O O Si O O O Si Si O O Si O O O Si O Si O O Si O O O O O Si O Si O Si Si O O Si Si Si O O O O O Si O O O O Si Si O O O O Hf O O Hf Hf O O Hf O O O Hf O O O O O O O O O Hf O O O Hf Hf O O Hf O Hf O O Hf O Hf O Hf O O O Hf O Hf Hf O O O O O Hf Hf O Hf Hf Hf Hf O O O O O O Hf O O O O Hf O O O O Dy Dy O O P O O Dy O P O P Dy P O O O O O O O O", "tags": "011110111000001011111011111000010110111000100010011000110110111011010101211221211111222112112222112221111222212121111222221121121111112211222222111111111111111111111111", "positions_angstrom": [[4.499, 5.243, 8.211], [1.918, 2.675, 9.948], [5.472, 4.524, 12.256], [9.572, 5.849, 12.909], [2.69, 8.786, 11.945], [5.368, 9.921, 8.04], [7.812, 6.663, 11.226], [10.0, 0.175, 10.391], [10.166, 8.337, 11.948], [0.792, 3.009, 8.861], [7.914, 2.068, 6.587], [8.447, 5.785, 8.72], [2.76, 0.124, 5.846], [0.438, 2.083, 6.076], [8.845, 6.695, 9.96], [2.792, 8.955, 5.433], [1.613, 6.284, 12.437], [8.997, 8.289, 9.575], [10.617, 6.696, 12.008], [10.323, 6.228, 10.469], [2.675, 1.034, 11.75], [0.823, 3.657, 5.692], [3.958, 8.547, 10.952], [6.17, 0.85, 10.082], [7.962, 9.758, 11.567], [8.172, 1.833, 11.421], [1.824, 2.374, 11.553], [3.788, 9.513, 8.234], [1.086, 4.467, 8.142], [6.609, 2.054, 5.582], [2.963, 7.455, 6.264], [4.436, 7.194, 10.208], [4.731, 3.863, 5.956], [5.293, 3.048, 12.811], [4.367, 5.605, 9.796], [4.02, 1.155, 5.428], [2.719, 5.17, 12.029], [10.655, 8.287, 14.97], [5.239, 8.981, 11.869], [8.201, 5.135, 7.263], [9.337, 1.757, 5.834], [6.716, 5.608, 6.694], [0.255, 2.148, 11.941], [8.079, 3.522, 7.291], [2.84, 0.066, 7.466], [6.01, 0.874, 8.456], [5.506, 4.765, 10.623], [5.057, 2.26, 6.114], [9.622, 5.495, 6.493], [9.679, 1.745, 10.823], [7.081, 0.637, 11.404], [3.342, 8.028, 7.741], [1.396, 0.926, 5.386], [5.08, 5.308, 6.681], [2.455, 10.237, 12.722], [7.968, 6.185, 12.81], [7.493, 1.018, 7.777], [2.282, 3.662, 12.405], [4.174, 5.461, 12.714], [1.676, 6.366, 6.281], [2.921, 5.199, 10.406], [5.229, 9.862, 13.216], [9.847, 2.808, 9.611], [4.261, 6.503, 5.883], [3.575, 9.612, 9.806], [6.923, 4.925, 12.925], [0.707, 5.04, 6.63], [9.342, 9.252, 10.83], [0.707, 1.94, 7.658], [5.618, 5.939, 16.426], [5.08, 1.998, 7.727], [6.253, 0.616, 12.835], [9.376, 3.746, 22.794], [7.62, 9.152, 18.899], [3.787, 10.358, 13.685], [4.124, 1.159, 23.9], [7.624, 1.16, 23.902], [4.608, 4.476, 18.252], [5.873, 5.108, 24.275], [2.365, 8.259, 18.833], [1.186, -0.566, 18.448], [6.067, 0.64, 15.876], [3.832, 6.874, 19.065], [9.248, 7.871, 19.117], [0.62, 7.882, 22.518], [9.377, 2.304, 24.324], [4.124, 7.881, 22.516], [5.382, 3.482, 16.166], [9.307, 1.324, 20.495], [4.128, 5.16, 22.316], [5.808, 3.977, 20.597], [2.395, 1.208, 20.249], [7.618, 7.88, 22.517], [9.369, 8.994, 22.802], [7.622, 5.162, 22.316], [9.37, -0.14, 24.274], [2.376, 4.503, 20.555], [0.518, 5.252, 20.139], [5.872, 8.998, 22.805], [7.629, 2.631, 22.508], [2.373, 2.301, 24.318], [1.332, 4.236, 16.462], [5.891, 6.535, 20.419], [7.628, 0.186, 20.195], [9.431, 3.965, 20.58], [0.624, 5.162, 22.315], [5.877, 3.748, 22.793], [5.873, -0.137, 24.281], [0.621, 6.405, 23.905], [9.55, 9.262, 20.583], [4.123, 6.406, 23.904], [0.808, 7.102, 19.397], [9.368, 7.55, 24.329], [7.516, 6.76, 18.488], [0.578, 0.312, 20.278], [9.191, 6.442, 20.45], [7.518, 5.321, 20.142], [0.622, 1.158, 23.898], [2.372, 5.106, 24.271], [4.126, 2.63, 22.506], [2.372, -0.141, 24.272], [0.62, -0.089, 22.315], [5.856, 9.086, 14.475], [5.768, 8.055, 19.043], [7.619, 6.405, 23.906], [0.439, 4.474, 18.25], [9.218, 2.718, 18.854], [2.372, 8.993, 22.8], [2.219, 1.21, 17.974], [4.239, 5.263, 20.19], [4.134, 9.363, 18.675], [2.359, 9.149, 20.691], [5.897, 1.245, 20.388], [2.246, 2.524, 16.594], [4.13, -0.089, 22.317], [2.372, 7.549, 24.327], [4.17, 0.209, 20.222], [7.736, 1.377, 18.54], [7.62, -0.089, 22.318], [0.624, 2.631, 22.504], [5.869, 7.552, 24.334], [2.376, 3.745, 22.793], [9.373, 5.108, 24.273], [5.875, 2.306, 24.319], [0.533, 1.872, 18.77], [0.557, 5.958, 15.652], [5.922, 2.598, 18.626], [9.704, -0.462, 14.287], [9.027, 2.881, 16.728], [5.967, 8.67, 16.855], [0.48, 7.396, 16.141], [4.113, 1.426, 18.465], [1.067, 10.353, 13.411], [6.397, 2.425, 14.515], [7.683, 7.114, 14.056], [6.458, 9.684, 15.813], [7.653, 4.056, 18.648], [4.694, 4.771, 16.71], [7.528, 7.056, 16.207], [9.693, 2.258, 15.506], [9.71, 7.475, 17.093], [5.803, 9.219, 20.677], [7.958, 9.407, 15.698], [10.698, 3.305, 15.0], [3.267, 5.007, 16.212], [8.599, 1.916, 14.434], [10.358, 0.912, 15.823], [1.748, 7.79, 16.88]]}, "notes_on_the_results": {"known_limit": "Where our DFT code holds a lanthanide's 4f shell in the core, it uses pslibrary's PAW files with an added f projector. That projector was set by agreement with VASP, so a repeat in VASP isn't wholly independent. "}, "run_times": ["melt and quench of 2 cells with the learned potential PET-MAD, 64 runs (168 atoms): 2,572 to 6,268 s each on 4 vCPUs (AMD EPYC, Intel Xeon).", "r²SCAN relaxation in our DFT code, 128 runs (168 atoms): 143 to 1,090 s each on 16 vCPUs (AMD EPYC, Intel Xeon).", "HSE06 single point in our DFT code, 4 runs (168 atoms): 658 to 1,428 s each on 16 vCPUs (AMD EPYC, Intel Xeon)."]}